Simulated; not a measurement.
{"formula": "ZrIr2", "space_group": "Fd-3m", "property": "Bader charges", "method": {"name": "r²SCAN, with Bader's analysis of the density", "program": "our DFT code", "known_error": "In our tests on over 100 crystals, our DFT code's and VASP's mean charges of an element differed by 0.01 e in the median, and by about 0.3 e at most, in perchlorates, where our DFT code's match a calculation with all the electrons."}, "notes": ["A Bader charge is not an oxidation state: in a salt it's usually smaller, and in an alloy it also counts how the atoms share the space.", "Our own script averages the atoms' charges, and gives any maximum of the density on a bond between two like atoms of a non-metal or metalloid to those atoms.", "Electrons between the atoms, as in an electride, count as an atom's unless the density has a maximum there.", "The values leave out spin–orbit coupling.", "The remaining notes are on the crystal's structure and ground state.", "A real form can lie above another if it is made at high pressure or temperature. DFT can also misrank two forms, as r²SCAN puts rutile above anatase, and hcp Co above bcc."], "values": {"mean_charges_e": {"Zr": 1.73, "Ir": -0.87}, "mean_basin_volumes_Å3": {"Zr": 13.4, "Ir": 18.4}}, "structure": {"origin_choice": 2, "cell": {"a": 7.385}, "sites": [["Zr", "8a", 0.125, 0.125, 0.125], ["Ir", "16d", 0.5, 0.5, 0.5]], "relaxed_in": "r²SCAN", "starting_structure": "a measured one from the Crystallography Open Database"}, "ground_state": {"method": "r²SCAN", "program": "our DFT code", "energy_above_hull_meV_per_atom": 117, "magnetic_order": "none"}, "notes_on_the_results": {"notes": ["The remaining notes are on the crystal's structure and ground state.", "The crystal lies 117 meV per atom above another structure of this formula, one from Alexandria in space group I4_1/amd."]}, "run_times": {"this_property": ["Our DFT code, r²SCAN single point with Bader charges (6 atoms, 1,024 k-points): 11 s on 4 vCPUs (AMD EPYC)."]}}